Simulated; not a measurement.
{"material": "amorphous SiO₂/largely crystalline HfO₂ with an oxide layer of Bi, at 10.9×10¹⁴ cations/cm²", "family": "thinner and thicker dipole layers between amorphous silica and largely crystalline hafnia", "design": {"dopant": "Bi", "codopant": null, "share": 50, "cations": 12}, "added_cations_1e14_per_cm2": {"Bi": 10.88}, "method": "Learned potentials made this structure. NEP89 quenched the two films, and PET-MAD relaxed them, and then, with every mass set to 25 u, melted the middle of the stack at 5000 K, held it at 3200 K for 4.5 ps, cooled it to 1400 K in 9 ps and then to 100 K, and relaxed it. r²SCAN at 500 eV (PAW, Γ point, dipole correction) then relaxed it for up to 12 steps, towards 0.12 eV/Å. Atoms tagged 0 stayed where the potentials put them, and those tagged 2 moved as one body. The undoped stacks' and crystalline oxides' values were calculated beforehand in the DFT code, with the same PAW files. A threshold shift is the vacuum step of a blank, which is the same stack with a layer of HfO₂, less this stack's. The blank's layer has as many cations as this one. What HSE06 adds to the blank is taken from a blank with eight. No cell was tested for whether bonds still join the silica to the hafnia.", "check_against_measurements": "At this dose the method failed its check. With La, Al and Y, mean shifts from the blank were 0.37 V off, where predicting no shift gives 0.29, though the three came out in the measured order. From the stack with no layer, which wasn't the check's zero, they were 0.20 V off. The measured values were interpolated or scaled from other doses, and the other elements and quantities are unchecked at this one. No measured shift was compared for Bi.", "limits": "There is no silicon channel, gate metal or fixed charge, and the layer was put at the interface by hand. The potentials have no explicit long-range electrostatics. PET-MAD's energies favour large dipoles more than r²SCAN's do, so it probably exaggerates differences between layers. The slab's free faces can set its gap. The melt's height is fixed by an assumed volume for each oxide, which the added thickness mostly repeats.", "note": "This is one small glass. Its step scatters from glass to glass by 0.6 to 1.2 V, depending on the layer, so only the mean of many is a prediction. A state's shares are as the DFT code divides it among the atoms, and another division would give other shares.", "zero_of_the_shifts": "The blank only adds HfO₂ to HfO₂, which should shift nothing, yet its vacuum step lies 0.41 ± 0.05 V from that of the stack with no layer, for an unknown cause. So the zero of these shifts is unsure by about that much, and those from the blank were mostly more negative than the measured ones.", "threshold_shift_of_all_cells_V": {"mean": -0.987, "standard_error": 0.062, "cells": 127, "mean_from_the_stack_with_no_layer": -0.577}, "r2SCAN": {"vacuum_step_hafnia_less_silica_eV": -0.03, "slab_gap_eV": 3.232, "highest_filled_state_shares": {"Si": 0.01, "O": 0.79, "Hf": 0.02, "Bi": 0.18}, "lowest_empty_state_shares": {"Si": 0.03, "O": 0.44, "Hf": 0.0, "Bi": 0.52}, "threshold_shift_V": -1.554, "largest_force_left_eV_per_angstrom": 0.871, "dopants": {"Bi": {"effective_coordination_number": 3.74, "oxygen_bond_angstrom": 2.196, "share_of_its_oxygens_on_Si": 0.46, "share_of_its_oxygens_on_Hf": 0.46}}, "Si_O_Si_bridges": 39, "oxygens_on_one_Si": 18, "O_O_bonds": 0}, "structure_from_the_learned_potentials": {"cell_angstrom": [10.5, 10.5, 31.0], "elements": "Si Si O O O O O Si O O Si O O O Si O O O Si O O Si Si O O O O Si O O O O Si O Si O Si O Si O O O O O Si O Si Si Si O O Si Si O O O O O O Si O O O O O Si O Si Si O Si O O O O Hf O Hf Hf Hf O O O O O O Hf Hf Hf O O O Hf Hf Hf O O O O O Hf O O O O Hf Hf O O Hf O Hf O O O Hf Hf O O O Hf Hf O O Hf O Hf Hf O Hf O Hf O O O O O O O O O O O O Bi O O O Bi O O Bi O Bi O O Bi Bi Bi O O Bi O O Bi O O Bi O O Bi Bi O O", "tags": "000111010100000011001001000110110001111011011111100000000101101100010110222122122112112112122112112122221111222212121212121111222122111111112222111111111111111111111111111111", "positions_angstrom": [[7.484, 8.54, 6.08], [7.099, 0.85, 6.069], [1.597, 6.34, 5.738], [0.957, 8.956, 12.306], [5.12, 8.037, 13.43], [8.775, 9.751, 11.419], [4.735, 9.194, 8.747], [3.683, 7.023, 16.956], [6.748, 2.186, 5.203], [7.289, 2.004, 12.18], [2.865, 2.581, 6.205], [6.34, 3.605, 7.313], [8.898, 7.745, 6.127], [1.711, 3.65, 5.768], [1.023, 4.974, 6.38], [5.766, 0.5, 6.969], [7.643, 7.499, 15.57], [1.272, 0.673, 15.118], [5.43, 6.338, 5.844], [4.28, 2.982, 5.565], [5.168, 0.475, 12.586], [6.027, 9.98, 8.219], [9.657, 0.68, 7.899], [9.682, 1.225, 13.19], [5.428, 6.012, 7.459], [2.886, 7.628, 7.695], [1.308, 4.886, 7.982], [0.191, 0.151, 16.218], [0.562, 6.902, 10.66], [9.919, 5.189, 6.188], [6.921, 10.104, 9.623], [4.904, 5.427, 11.738], [6.574, 5.019, 8.096], [10.076, 2.051, 8.693], [5.82, 3.424, 5.772], [1.354, 3.301, 9.935], [5.699, 2.028, 12.518], [5.695, 7.049, 19.708], [6.456, 6.482, 16.008], [6.456, 7.503, 5.414], [5.021, 2.852, 11.24], [9.647, 4.89, 9.684], [7.07, 8.876, 7.628], [3.474, 8.174, 18.046], [4.961, 4.324, 10.563], [6.291, 4.725, 9.654], [8.766, 2.462, 12.625], [1.646, 7.91, 11.313], [8.35, 9.285, 9.943], [3.097, 2.569, 7.805], [2.08, 8.963, 5.609], [1.762, 10.338, 6.439], [2.645, 7.499, 6.09], [8.332, 1.097, 7.089], [2.472, 10.2, 7.883], [7.482, 9.965, 5.269], [10.321, 6.966, 8.139], [2.784, 7.074, 12.123], [4.007, 6.961, 5.401], [9.854, 6.553, 9.653], [3.823, 5.528, 17.654], [2.395, 1.121, 5.684], [9.468, 9.947, 8.928], [3.662, 4.446, 9.549], [0.201, 0.15, 6.769], [9.241, 6.435, 7.017], [7.943, 5.784, 7.709], [10.217, 3.322, 9.818], [3.154, 8.936, 8.617], [8.566, 7.609, 9.926], [2.389, 3.802, 8.777], [5.884, 4.93, 5.116], [5.67, 4.231, 23.867], [5.672, 7.731, 23.861], [8.198, 0.737, 24.062], [9.536, 7.655, 21.942], [8.195, 7.736, 24.058], [4.413, 0.731, 25.445], [0.685, 4.279, 21.605], [9.663, 4.233, 25.457], [2.943, 7.728, 24.052], [7.202, 2.405, 22.315], [3.664, 4.406, 19.916], [0.423, 0.744, 23.863], [2.253, 9.585, 22.262], [0.996, 5.078, 14.188], [4.415, 4.229, 25.45], [2.645, 0.996, 21.099], [6.072, 7.48, 21.642], [5.703, 2.483, 25.824], [7.183, 5.986, 22.326], [0.419, 4.231, 23.874], [9.664, 7.734, 25.445], [5.524, 4.968, 18.877], [7.982, 4.253, 21.464], [3.264, 2.477, 25.879], [1.85, 5.842, 22.212], [5.902, 3.412, 17.75], [0.455, 9.486, 25.808], [8.998, 9.823, 18.634], [1.832, 9.482, 24.34], [0.421, 7.73, 23.863], [2.947, 0.734, 24.054], [3.265, 9.479, 25.866], [9.606, 5.584, 21.794], [9.213, 0.95, 21.904], [4.27, 4.278, 21.827], [1.833, 2.661, 22.171], [8.514, 5.989, 25.878], [9.667, 0.735, 25.448], [5.674, 0.741, 23.865], [1.828, 2.481, 24.353], [8.004, 7.807, 20.691], [5.703, 9.482, 25.812], [2.362, 9.78, 19.763], [7.08, 5.984, 24.35], [2.492, 3.655, 18.314], [8.195, 4.234, 24.07], [0.876, 4.149, 17.174], [3.265, 5.984, 25.876], [5.889, 0.839, 21.694], [7.082, 9.486, 24.349], [0.265, 0.683, 20.657], [9.596, 2.969, 21.701], [0.377, 9.703, 19.338], [0.823, 4.479, 19.612], [4.412, 7.728, 25.44], [1.827, 5.978, 24.352], [8.516, 9.484, 25.876], [9.785, 4.943, 18.216], [0.454, 5.986, 25.824], [7.079, 2.485, 24.355], [4.477, 6.276, 21.994], [8.326, 4.465, 19.514], [6.772, 5.972, 17.528], [8.894, 4.269, 16.481], [4.546, 0.206, 20.376], [3.162, 2.628, 16.708], [6.392, 9.446, 22.233], [6.21, 5.195, 15.072], [8.516, 2.484, 25.884], [5.703, 5.982, 25.817], [0.455, 2.481, 25.827], [2.944, 4.23, 24.067], [5.872, 9.808, 14.264], [9.279, 9.548, 22.405], [9.752, 6.87, 17.712], [9.533, 2.809, 11.182], [7.741, 0.969, 18.356], [2.5, 6.96, 15.823], [1.056, 10.174, 17.525], [7.413, 8.047, 18.587], [2.531, 8.666, 10.102], [6.861, 3.347, 15.734], [5.085, 7.367, 16.135], [7.672, 0.787, 20.534], [9.793, 7.322, 15.611], [2.6, 7.818, 21.103], [2.886, 5.716, 14.161], [8.71, 3.565, 13.784], [5.996, 4.231, 20.777], [3.855, 10.288, 18.194], [2.48, 1.972, 19.374], [0.422, 7.986, 20.521], [4.829, 7.502, 11.505], [4.314, 2.178, 21.907], [9.821, 9.375, 15.679], [10.443, 3.277, 15.297], [6.23, 9.972, 18.148], [9.662, 1.383, 16.568], [0.101, 0.245, 11.607], [3.156, 1.657, 14.872], [5.399, 2.678, 13.969], [4.296, 10.489, 15.479]]}, "structure_after_r2SCAN": {"cell_angstrom": [10.5, 10.5, 31.0], "elements": "Si Si O O O O O Si O O Si O O O Si O O O Si O O Si Si O O O O Si O O O O Si O Si O Si O Si O O O O O Si O Si Si Si O O Si Si O O O O O O Si O O O O O Si O Si Si O Si O O O O Hf O Hf Hf Hf O O O O O O Hf Hf Hf O O O Hf Hf Hf O O O O O Hf O O O O Hf Hf O O Hf O Hf O O O Hf Hf O O O Hf Hf O O Hf O Hf Hf O Hf O Hf O O O O O O O O O O O O Bi O O O Bi O O Bi O Bi O O Bi Bi Bi O O Bi O O Bi O O Bi O O Bi Bi O O", "tags": "000111010100000011001001000110110001111011011111100000000101101100010110222122122112112112122112112122221111222212121212121111222122111111112222111111111111111111111111111111", "positions_angstrom": [[7.484, 8.54, 6.08], [7.099, 0.85, 6.069], [1.597, 6.34, 5.738], [0.886, 8.77, 12.375], [5.436, 8.147, 13.016], [8.78, 9.759, 11.503], [4.735, 9.194, 8.747], [3.991, 7.482, 16.406], [6.748, 2.186, 5.203], [7.231, 2.512, 11.605], [2.865, 2.581, 6.205], [6.34, 3.605, 7.313], [8.898, 7.745, 6.127], [1.711, 3.65, 5.768], [1.023, 4.974, 6.38], [5.766, 0.5, 6.969], [7.876, 7.718, 14.813], [1.216, 0.852, 14.248], [5.43, 6.338, 5.844], [4.28, 2.982, 5.565], [5.441, 0.505, 12.179], [6.027, 9.98, 8.219], [9.657, 0.68, 7.899], [8.999, 1.312, 13.245], [5.428, 6.012, 7.459], [2.886, 7.628, 7.695], [1.308, 4.886, 7.982], [0.374, 0.383, 15.58], [0.665, 6.829, 10.605], [9.919, 5.189, 6.188], [6.945, 10.096, 9.617], [4.888, 5.407, 11.659], [6.574, 5.019, 8.096], [10.076, 2.051, 8.693], [5.82, 3.424, 5.772], [1.43, 3.294, 9.908], [5.733, 2.097, 12.099], [6.156, 7.6, 19.045], [6.703, 6.8, 15.426], [6.456, 7.503, 5.414], [4.795, 2.835, 10.959], [9.68, 4.864, 9.685], [7.07, 8.876, 7.628], [3.798, 8.617, 17.515], [4.901, 4.356, 10.449], [6.291, 4.743, 9.642], [8.626, 2.678, 12.4], [1.672, 7.898, 11.295], [8.412, 9.328, 10.017], [3.097, 2.569, 7.805], [2.08, 8.963, 5.609], [1.762, 10.338, 6.439], [2.645, 7.499, 6.09], [8.332, 1.097, 7.089], [2.472, 10.2, 7.883], [7.482, 9.965, 5.269], [10.321, 6.966, 8.139], [2.913, 7.118, 12.028], [4.007, 6.961, 5.401], [9.888, 6.546, 9.666], [4.136, 5.973, 17.06], [2.395, 1.121, 5.684], [9.482, 9.968, 8.946], [3.657, 4.597, 9.408], [0.201, 0.15, 6.769], [9.241, 6.435, 7.017], [7.943, 5.784, 7.709], [10.295, 3.306, 9.796], [3.154, 8.936, 8.617], [8.636, 7.627, 9.965], [2.408, 3.828, 8.738], [5.884, 4.93, 5.116], [6.204, 4.817, 23.21], [6.206, 8.317, 23.204], [8.731, 1.323, 23.405], [9.95, 8.212, 21.288], [8.728, 8.322, 23.402], [4.947, 1.317, 24.788], [1.178, 4.84, 20.937], [10.197, 4.819, 24.8], [3.477, 8.314, 23.395], [7.709, 2.975, 21.661], [4.054, 4.94, 19.358], [0.956, 1.33, 23.206], [2.764, 10.163, 21.597], [1.092, 5.428, 13.881], [4.948, 4.815, 24.793], [3.171, 1.536, 20.475], [6.55, 8.064, 20.987], [6.237, 3.069, 25.168], [7.738, 6.625, 21.665], [0.953, 4.817, 23.217], [10.197, 8.32, 24.788], [5.883, 5.475, 18.381], [8.454, 4.815, 20.869], [3.798, 3.063, 25.222], [2.428, 6.35, 21.546], [6.109, 3.829, 17.345], [0.989, 10.072, 25.151], [9.438, 10.282, 18.03], [2.365, 10.068, 23.683], [0.955, 8.316, 23.206], [3.481, 1.32, 23.397], [3.798, 10.065, 25.209], [10.137, 6.15, 21.135], [9.73, 1.516, 21.238], [4.65, 4.851, 21.274], [2.4, 3.269, 21.508], [9.047, 6.575, 25.221], [10.2, 1.321, 24.791], [6.208, 1.327, 23.208], [2.361, 3.067, 23.696], [8.473, 8.385, 19.985], [6.236, 10.068, 25.155], [2.809, 10.348, 19.102], [7.613, 6.57, 23.693], [2.914, 4.114, 17.681], [8.728, 4.82, 23.414], [1.199, 4.331, 16.545], [3.798, 6.57, 25.219], [6.402, 1.405, 21.042], [7.616, 10.072, 23.692], [0.724, 1.253, 19.935], [10.113, 3.536, 21.11], [0.844, 10.212, 18.681], [1.296, 4.98, 18.922], [4.946, 8.314, 24.783], [2.361, 6.564, 23.696], [9.05, 10.07, 25.22], [10.199, 5.309, 17.59], [0.987, 6.572, 25.167], [7.613, 3.071, 23.698], [4.984, 6.857, 21.362], [8.782, 4.95, 18.933], [7.118, 6.322, 16.919], [9.12, 4.45, 16.035], [5.04, 0.672, 19.779], [3.568, 3.114, 15.986], [6.938, 10.021, 21.586], [6.279, 5.487, 14.595], [9.049, 3.07, 25.227], [6.237, 6.568, 25.16], [0.989, 3.067, 25.17], [3.477, 4.816, 23.41], [6.192, 9.902, 13.884], [9.827, 10.117, 21.747], [10.158, 7.153, 16.926], [9.787, 2.754, 11.216], [8.165, 1.398, 17.709], [2.805, 7.404, 15.279], [1.418, 10.534, 16.777], [7.898, 8.467, 17.891], [2.521, 8.719, 10.1], [6.999, 3.695, 15.351], [5.424, 7.816, 15.632], [8.181, 1.357, 19.887], [10.042, 7.556, 14.811], [3.074, 8.361, 20.446], [3.045, 5.836, 13.922], [8.686, 3.952, 13.376], [6.436, 4.832, 20.238], [4.373, 10.719, 17.598], [3.018, 2.467, 18.717], [0.888, 8.523, 19.876], [4.919, 7.469, 11.22], [4.83, 2.728, 21.241], [9.987, 9.612, 15.109], [10.578, 3.55, 14.748], [6.69, 10.334, 17.506], [9.936, 1.642, 16.02], [0.107, 0.311, 12.194], [3.501, 1.904, 14.324], [5.424, 2.719, 13.576], [4.552, 10.729, 15.017]]}, "run_times": ["melt and quench of 2 cells with the learned potential PET-MAD, 64 runs (174 atoms): 2,103 to 5,799 s each on 4 vCPUs (AMD EPYC, Intel Xeon).", "r²SCAN relaxation, 127 runs (174 atoms): 125 to 728 s each on 16 vCPUs (AMD EPYC, Intel Xeon).", "HSE06 single point, 4 runs (174 atoms): 515 to 901 s each on 16 vCPUs (AMD EPYC)."]}